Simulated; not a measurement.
{"property": "core-level binding energies and their shifts (XPS)", "surface": "amorphous SiO₂ with 4.1 OH per nm²", "species": "SiI4 (silicon tetraiodide), adsorbed whole. No atom of it is within bonding distance of the surface. It accepts 1 hydrogen bond.", "structure_from": "r²SCAN+rVV10 in our DFT code relaxed it, after a search with a learned potential. It's the lowest structure found in which the adsorbate stays whole, and its reactions, which may lead lower, weren't searched for. In that functional it lies at -0.79 eV from the clean slab and the free adsorbate.", "series": ["Core levels after adsorption of the compounds SiX4 on amorphous SiO₂ with 4.1 OH per nm², changing the ligands", "Core levels after adsorption of the compounds MI4 on amorphous SiO₂ with 4.1 OH per nm², changing the central atom M", "Core levels after adsorption of SiI4 on hydroxylated amorphous oxides, changing the oxide", "Core levels after adsorption of SiI4 on hydroxylated SiO₂, changing its form and face", "Core levels after adsorption of SiI4 on the metals, nitrides and oxides that meet in selective deposition, changing the surface"], "slab": "The slab was cut from a glass that the learned potential PET-MAD-S 1.6 quenched from the melt, and that r²SCAN+rVV10 relaxed to zero stress. Its lower part is held, and the cut bonds there are capped with H or OH. That potential chose which silanols to condense, and annealed the top, and r²SCAN+rVV10 then chose among several forms. Here its cell has 60 O, 30 Si, 12 H and 4 I in all, on 1.45 nm², which makes 0.69 of the added species per nm². This is one patch of 1.5 nm² of one glass, whose sites differ from each other and from other patches'. It has strained small rings, and hollows about 5 Å deep. The clean face is metastable, as a rearranged form of a slab of 101 atoms lies about 1.6 eV lower in r²SCAN+rVV10.", "definition": "A binding energy is the energy that takes one electron out of that atom's core shell, with the other electrons relaxed and the nuclei held, as in the main line of an X-ray photoelectron spectrum (XPS). It counts from the clean face's vacuum level, with the substrate's own lines held where they are on the clean face, as spectra are aligned in practice. A measured spectrum counts from the sample's Fermi level, and so lies several eV lower, so it's the distances between the lines here, the substrate's included, that compare with one. A shift is this line less the other, so that a positive one is a higher binding energy. Its initial-state part is the change in the depth of the shell's Kohn–Sham level without a hole, and its final-state part is the rest, which is negative where the hole is better screened. Satellites, multiplets and vibrations are left out.", "method": "Plane-wave PAW DFT in VASP 6.6.1, in r²SCAN, HSE06 and PBEsol, all on that one structure, with a cutoff of 450 eV, real-space projectors, Gaussian smearing of 0.05 eV, the Γ point, and the Coulomb kernel cut off across the vacuum. The PAW files are O, Si_GW, H and I. Each energy is the difference of two self-consistent total energies, with and without the hole (ΔSCF). The hole is spherical and has no spin, and the rest of the core is frozen. The runs have no spin. The electron leaves the slab. Our own classical correction turns the thin slab, with a hole in every cell, into a thick solid with one hole. It treats the hole as a charge in a layered dielectric (after Komsa and Pasquarello, Phys. Rev. Lett. 110, 095505, 2013), whose permittivity is the slab's own answer to a field in r²SCAN. With a hole the bands' fillings are held, with few or no empty bands, so VASP's warnings of too few bands and of their order are expected. The energy is minimised until a step gains under 3 meV, or for at most 16 steps (twice, if those still gain over 30), in PBEsol from the ground state's orbitals, and then in each other functional from the last one's. That aims at the state which grows out of the ground state, though where the hole pulls an empty level down, electrons can drift into it. Charges are Bader's, from critic2, and count the hole's own. They're only a rough guide to a shift, since a hole makes its atom's basin swell, and the border between two atoms of one element moves easily. So a species' gain of Bader electrons overstates what the hole draws from the slab, most of all where its atom is bonded to the surface. A bond here is a distance within about 0.4 Å of the sum of two covalent radii.", "scale": "The calculation gives only differences, so each functional is made to match one measured line of each element, which no shift depends on: Si 2p3/2 at 107.1 eV in SiH4 gas (our estimate from the 107.3 eV that Ozaki et al., 2016 give for Si 2p, which we take for the doublet's centre); I 3d5/2 at 627.56 eV in HI gas (as given by Beach, 1985); O 1s at 539.9 eV in H2O gas (as given by Ozaki et al., 2016).", "known_errors": "Our lab check was on OH, water and small molecules on oxides, half of them on TiO₂. r²SCAN missed 14 measured shifts between two lines of one element in one sample by 0.30 eV on average, or 11% of their mean size (HSE06 by 0.31 eV and PBEsol by 0.29 eV), and by 1.1 at most, and had the right sign in 14 of the 14 of 0.2 eV or more. It missed 4 distances between lines of unlike elements by 0.34 eV on average, or 0.16% (HSE06 by 0.26 eV and PBEsol by 0.53 eV), and by 0.5 at most. That met our own marks. It had no case like this one, with such a species on this sort of substrate, so these values' errors may be larger. On the molecules by which we chose the PAW files, r²SCAN's shifts differed on average from those of all-electron PySCF, whose whole core relaxes, by 0.18 eV for Si (7%; 6 molecules; 0.11 eV in the final-state part alone), 0.05 eV for I (1%; 3 molecules; 0.32 eV in the final-state part alone) and 0.03 eV for O (2%; 8 molecules; 0.05 eV in the final-state part alone). In tests on a few insulators and semiconductors, a line moved by 0.03 eV on average and 0.16 at most with the holes twice as far apart, at the same coverage (21 holes, in PBEsol); by 0.03 eV on average and 0.10 at most with a thicker slab (9 holes, in PBEsol); by 0.01 eV on average and 0.08 at most with a finer k-mesh (15 holes, in PBEsol); by 0.03 eV on average and 0.13 at most with a cutoff of 600 eV and exact projectors (9 holes, in r²SCAN). Between our thin slabs of one compound, the distance of the substrate's own lines from each other varies by up to about 0.4 eV (0.7 in SrTiO₃). No shift of a surface species from a free molecule was checked against measurements, and such a one also has the error of the face's vacuum level. The lines are for this coverage, and include the field of the species in the other cells. In three PBEsol tests outside metals, a quarter of the coverage moved a line by 0.14 to 0.37 eV, or 14 to 27% of the species' change to the vacuum level. A line also depends on its structure: bonds 0.02 Å shorter moved one molecule's Hf 4f by 0.22 eV.", "substrate": {"about": "Its own lines are of a hole on one atom near the clean slab's middle, which is only 5 Å under its outermost atoms, moved by their initial-state shifts to the mean of that element's atoms there.", "binding_energy_eV": {"Si 2p3/2": {"r²SCAN": 108.86, "HSE06": 108.91, "PBEsol": 108.59}, "O 1s": {"r²SCAN": 538.2, "HSE06": 538.17, "PBEsol": 538.16}}, "standard_deviation_of_those_atoms'_levels_in_r²SCAN_eV": {"Si": 0.18, "O": 0.16}, "electronic_permittivity_in_the_slab's_middle_in_r²SCAN": 2.3, "change_of_the_vacuum_level_from_the_clean_face's_in_r²SCAN_eV": -0.06}, "lines": [{"line": "Si 2p3/2", "atom": "Si1", "which_is": "Si in SiI4 (which has no bond to the surface), bonded to 4 I", "atoms_like_it_with_itself": 1, "bond_lengths_ang": {"I": [2.42, 2.43, 2.44, 2.46]}, "height_over_the_clean_face's_outermost_heavy_atom_ang": 0.5, "binding_energy_eV": {"r²SCAN": 108.09, "HSE06": 108.2, "PBEsol": 107.96}, "shifts": [{"from": "the substrate's own line", "eV": {"r²SCAN": -0.77, "HSE06": -0.71, "PBEsol": -0.62}, "initial-state_part_in_r²SCAN_eV": 0.69, "final-state_part_in_r²SCAN_eV": -1.46}, {"from": "free SiI4's Si bonded to 4 I", "eV": {"r²SCAN": -0.7, "HSE06": -0.7, "PBEsol": -0.75}, "initial-state_part_in_r²SCAN_eV": -0.03, "final-state_part_in_r²SCAN_eV": -0.67}], "in_r²SCAN": {"bader_charge_without_and_with_the_hole_e": [1.9, 0.37], "species'_gain_of_bader_electrons_with_the_hole": 0.08, "correction_for_the_hole's_images_already_included_eV": 2.39}}, {"line": "I 3d5/2", "atom": "I2", "which_is": "I in SiI4 (which has no bond to the surface), bonded to Si", "atoms_like_it_with_itself": 4, "bond_lengths_ang": {"Si": [2.42]}, "height_over_the_clean_face's_outermost_heavy_atom_ang": 2.2, "binding_energy_eV": {"r²SCAN": 625.85, "HSE06": 625.86, "PBEsol": 625.81}, "shifts": [{"from": "free SiI4's I bonded to Si", "eV": {"r²SCAN": -0.66, "HSE06": -0.67, "PBEsol": -0.7}, "initial-state_part_in_r²SCAN_eV": -0.05, "final-state_part_in_r²SCAN_eV": -0.61}], "in_r²SCAN": {"bader_charge_without_and_with_the_hole_e": [-0.46, 0.14], "species'_gain_of_bader_electrons_with_the_hole": 0.07, "range_of_the_like_atoms'_initial-state_shifts_from_this_one_eV": [-0.01, 0.26], "correction_for_the_hole's_images_already_included_eV": 2.46}}], "agreement_of_the_functionals": {"shifts_whose_sign_they_agree_on": 3, "shifts_whose_sign_they_disagree_on": 0, "their_mean_span": "0.08 eV, or 11% of the shifts' mean size"}, "clean_face's_top_atoms'_binding_energies_in_r²SCAN_eV": ["Si bonded to 4 O, 1.7 Å deep: 108.88"], "structure": {"about": "In Å, with z along the outward normal. The atoms with lines are numbered, and the rest of the species and the slab's nearest atoms follow.", "cell_ang": [[12.048, 0.0, 0.0], [-0.184, 12.041, 0.0], [0.0, 0.0, 23.0]], "atoms": ["Si1 0.00 0.00 0.00", "I2 1.36 -1.11 1.67", "I 1.24 0.43 -2.04", "I -0.85 2.10 0.90", "I -1.89 -1.48 -0.55", "H -3.69 0.44 -0.67", "O -4.29 -3.48 -0.93", "O 3.71 -1.63 -3.17", "H 4.20 -0.67 -0.66", "O 4.07 -1.63 -0.52", "O -4.43 1.04 -0.81"]}, "run_times": ["the ground state of a slab in VASP, in PBEsol and then r²SCAN and then HSE06, with its answer to a field (106 atoms): 886 s on 16 vCPUs (AMD EPYC).", "a core hole of a slab in VASP, in PBEsol and then r²SCAN and then HSE06, 2 runs (106 atoms): 521 to 678 s each on 16 vCPUs (AMD EPYC, Intel Xeon)."]}